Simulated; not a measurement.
{"formula": "WFe4Pd", "space_group": "F-43m", "property": "band gap", "method": {"name": "HSE06, without phonons or spin–orbit coupling", "program": "dft", "known_error": "In our tests HSE06 closed several narrow gaps, of up to 0.3 eV, and an optical one of 0.75 eV. A zero can also be false where the real crystal has a lower symmetry."}, "notes": ["The remaining notes are on the crystal's structure and ground state.", "r²SCAN puts the magnetic metals Cr, Fe and Co too low in energy beside many of their compounds, so one that has been made can seem unstable, most of all where that element is among its competing phases.", "The magnetic orders were compared without spin–orbit coupling, which is strong on W, and can change which is lowest.", "r²SCAN can give a metal moments that are too large, or that the real one lacks, and can choose the wrong order."], "structure": {"cell": {"a": 6.727}, "sites": [["W", "4a", 0, 0, 0], ["Fe", "16e", 0.6259, 0.6259, 0.6259], ["Pd", "4c", 0.25, 0.25, 0.25]], "relaxed_in": "r²SCAN", "starting_structure": "a calculated one from the Alexandria database"}, "values": {"band_gap_eV": 0.0}, "ground_state": {"method": "r²SCAN", "program": "dft", "energy_above_hull_meV_per_atom": 158, "band_gap_eV": 0.0, "band_gap_with_spin_orbit_eV": 0.0, "magnetic_order": "ferrimagnetic"}, "notes_on_the_results": {"notes": ["Neither spin has a gap at the Fermi level in HSE06."]}, "run_times": {"this_property": ["HSE06 single point with band energies (6 atoms, 6×6×6 k-mesh, bands at 6 k-points, spin-polarised): 39 s on 16 vCPUs (AMD EPYC).", "HSE06 single point (6 atoms, 6×6×6 k-mesh, spin-polarised): 25 s on 16 vCPUs (AMD EPYC).", "Together these used 17 vCPU-minutes."]}}